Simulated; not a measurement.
{"formula": "WSe2", "space_group": "P6_3/mmc", "property": "a dopant's or impurity's charge states, levels and formation energy", "of": {"defect": "Au on W's site"}, "series": ["Guests on W's site in WSe2 (P6_3/mmc)", "Au on W's site in different crystals"], "results": {"r²SCAN+rVV10": {"method": {"name": "r²SCAN+rVV10 supercell at one k-point, searched from several starting structures in PBEsol, corrected for its size, and set against HSE06's band edges, with the energies of the states that are stable or nearly so from a larger supercell of 114 atoms at four k-points", "program": "VASP 6.6.1 for the supercells and the alignment of the band edges, and our DFT code for the host's permittivities, gap in HSE06 and competing phases, with our own scripts for the search, the relaxations and the size correction", "known_error": "As it's run here, against 33 measured levels of 4d and 5d metals on a site (21 in Si or Ge), this method was 0.18 eV off on average, or 14% of the gap (35% at worst), and mostly too high, where guessing mid-gap is 26% off. Any that it didn't find in the gap (5) count as at its edge. That passed our mark. The tests of the method as it's run here weren't blind: the calculation, and our rules for which values count, were refined after results on those cases had been seen, though nothing was fitted to them. Formation energies were checked only for 8 interstitial 3d metals in Si, and were 0.43 eV (16%) from measured ones on average, and mostly too low.", "formation_energies": "They are VASP's, all raised by 0.03 eV, which is our DFT code's difference from it on single points at a charge of 0, each with its own elements. That is because VASP's PAW files here are lighter."}, "values": {"host_band_gap_in_HSE06_eV": 1.5, "stable_charges": [1, 0, -1, -2], "transition_levels": [{"charges": "+1/0", "above_valence_band_eV": 0.35, "below_conduction_band_eV": 1.16}, {"charges": "0/-1", "above_valence_band_eV": 0.85, "below_conduction_band_eV": 0.65}, {"charges": "-1/-2", "above_valence_band_eV": 1.13, "below_conduction_band_eV": 0.37}], "formation_energy_with_fermi_level_at_valence_band_top_eV": {"+1": 3.42, "0": 3.77, "-1": 4.62, "-2": 5.75, "-3": 7.32}, "formation_energy_with_fermi_level_in_mid_gap_eV": 3.77, "growth_for_these_energies": {"favours_the_defect": "most", "chemical_potentials_from_elements_at_0_K_eV": {"Au": -0.18, "W": -1.83}, "in_equilibrium_with": ["elemental Se", "solid AuSe from the Materials Project"]}, "unpaired_electrons": {"+1": 0, "0": 1, "-1": null, "-2": null}, "capture_of_a_carrier": {"check_of_the_relaxation_energy": {"method": "r²SCAN+rVV10 in VASP, on its own structures, corrected for each cell's size", "in_the_first_supercell_at_one_k_point_eV": 0.06, "in_114_atoms_with_four_k_points_eV": 0.11}, "charge_before": -1, "captures": "hole", "zero_phonon_line_eV": 0.85, "relaxation_energy_eV": 0.06, "mean_phonon_energy_meV": null, "huang_rhys_factor": null, "classical_barrier_to_nonradiative_capture_eV": null, "emission_peak_if_radiative_eV": 0.79, "emission_width_at_300_K_eV": 0.13}}, "bader_charges": {"method": "Bader's partition of r²SCAN+rVV10's density in our DFT code, on VASP's structures and spins, in units of e. They are usually much smaller than formal charges.", "by_the_cell's_charge": {"+1": {"guest": 0.03, "atom_that_it_replaces": 1.18, "nearest_neighbours": [{"element": "W", "count": 2, "mean_charge": 1.26, "in_the_perfect_crystal": 1.18}, {"element": "Se", "count": 5, "mean_charge": -0.37, "in_the_perfect_crystal": -0.59}]}, "0": {"guest": 0.03, "atom_that_it_replaces": 1.18, "nearest_neighbours": [{"element": "W", "count": 2, "mean_charge": 1.24, "in_the_perfect_crystal": 1.18}, {"element": "Se", "count": 5, "mean_charge": -0.4, "in_the_perfect_crystal": -0.59}]}, "−1": {"guest": 0.05, "atom_that_it_replaces": 1.18, "nearest_neighbours": [{"element": "W", "count": 2, "mean_charge": 1.21, "in_the_perfect_crystal": 1.18}, {"element": "Se", "count": 5, "mean_charge": -0.45, "in_the_perfect_crystal": -0.59}]}, "−2": {"guest": 0.04, "atom_that_it_replaces": 1.18, "nearest_neighbours": [{"element": "W", "count": 2, "mean_charge": 1.18, "in_the_perfect_crystal": 1.18}, {"element": "Se", "count": 4, "mean_charge": -0.44, "in_the_perfect_crystal": -0.59}]}}}, "second_code": {"method": "Our DFT code repeated the stable states in r²SCAN+rVV10 as single points on VASP's structures and spins, with its own PAW files and its own energies of the elements. It then searched each for a lower electronic state, with the spin free and the atoms held. The structures, the band edges, any change in a larger supercell and any hydrogen-like estimate are taken from the first calculation, so those aren't checked.", "levels_above_valence_band": {"(+1/0)": {"VASP_eV": 0.35, "dft_eV": 0.35, "difference_as_percent_of_the_gap": 0.1}, "(0/−1)": {"VASP_eV": 0.85, "dft_eV": 0.86, "difference_as_percent_of_the_gap": 0.5}, "(−1/−2)": {"VASP_eV": 1.13, "dft_eV": 1.14, "difference_as_percent_of_the_gap": 0.3}}, "formation_energy_from_the_elements_in_mid_gap": {"VASP_eV": 5.4, "dft_eV": 5.43, "difference_as_percent": 0.6}, "search_by_charge": {"+1": "It found no state more than 0.05 eV lower.", "0": "It found no state more than 0.05 eV lower.", "−1": "It found no state more than 0.05 eV lower.", "−2": "It found no state more than 0.05 eV lower."}}, "g0w0": {"method": "Our DFT code ran G₀W₀ from r²SCAN, without spin–orbit coupling, on the host's own cell, with a k-mesh of 5×5×2, and on the defect's closed shells, with the supercell's 54 sites and one k-point. A closed shell's quasiparticle gives the level with the atoms held, and our own code corrects that for the cell's size, taking its charge as a point. It also adds the change that treating the layers as dielectric slabs makes to r²SCAN+rVV10's level in that cell. VASP's energy of the relaxation that follows is added where an electron leaves, and subtracted where one arrives. A level that takes several electrons at once is the mean of its steps. These levels weren't converged in the cell's size or checked against measurements, and a d or f level can depend strongly on the functional from which G₀W₀ starts.", "host's_gap_eV": 1.48, "levels": {"(+1/0)": {"r²SCAN+rVV10's_level_as_percent_of_HSE06's_gap": 23, "G₀W₀'s_level_above_its_valence_band_eV": 0.27, "as_percent_of_its_gap": 18, "steps": [{"from_charge": 1, "to_charge": 0, "G₀W₀'s_level_with_the_atoms_held_eV": 0.43, "r²SCAN+rVV10's_relaxation_energy_eV": 0.04, "change_in_a_larger_supercell_eV": -0.12}]}, "(0/−1)": {"r²SCAN+rVV10's_level_as_percent_of_HSE06's_gap": 57, "doubt": "Our DFT code warned of this quasiparticle, or it mixes several of r²SCAN's orbitals.", "G₀W₀'s_level_above_its_valence_band_eV": 0.94, "as_percent_of_its_gap": 63, "steps": [{"from_charge": -1, "to_charge": 0, "G₀W₀'s_level_with_the_atoms_held_eV": 0.92, "r²SCAN+rVV10's_relaxation_energy_eV": 0.06, "change_in_a_larger_supercell_eV": -0.04}]}, "(−1/−2)": {"r²SCAN+rVV10's_level_as_percent_of_HSE06's_gap": 75, "G₀W₀'s_level_above_its_valence_band_eV": 1.13, "as_percent_of_its_gap": 76, "steps": [{"from_charge": -1, "to_charge": -2, "G₀W₀'s_level_with_the_atoms_held_eV": 1.37, "r²SCAN+rVV10's_relaxation_energy_eV": 0.07, "change_in_a_larger_supercell_eV": -0.17}]}}}}, "HSE06": {"method": {"name": "HSE06 supercell at one k-point, with the atoms relaxed from where r²SCAN+rVV10 left them after a search in PBEsol, and corrected for its size, with r²SCAN+rVV10's changes of energy in a larger supercell of 114 atoms at four k-points", "program": "Our DFT code, after the semilocal runs in VASP 6.6.1, with our own scripts for the search, the relaxations and the size correction", "known_error": "As it's run here, against 33 measured levels of 4d and 5d metals on a site (21 in Si or Ge), this method was 0.12 eV off on average, or 10% of the gap (32% at worst), and mostly too high, where guessing mid-gap is 26% off. Any that it didn't find in the gap (6) count as at its edge. That passed our mark. The tests of the method as it's run here weren't blind: the calculation, and our rules for which values count, were refined after results on those cases had been seen, though nothing was fitted to them."}, "values": {"host_band_gap_eV": 1.51, "stable_charges": [1, 0, -1, -2], "transition_levels": [{"charges": "+1/0", "above_valence_band_eV": 0.3, "below_conduction_band_eV": 1.22}, {"charges": "0/-1", "above_valence_band_eV": 0.8, "below_conduction_band_eV": 0.71}, {"charges": "-1/-2", "above_valence_band_eV": 1.1, "below_conduction_band_eV": 0.41}], "capture_of_a_carrier": {"check_of_the_relaxation_energy": {"method": "r²SCAN+rVV10 in VASP, on its own structures, corrected for each cell's size", "in_the_first_supercell_at_one_k_point_eV": 0.06, "in_114_atoms_with_four_k_points_eV": 0.11}, "charge_before": -1, "captures": "hole", "zero_phonon_line_eV": 0.8, "relaxation_energy_eV": 0.07, "mean_phonon_energy_meV": null, "huang_rhys_factor": null, "classical_barrier_to_nonradiative_capture_eV": null, "emission_peak_if_radiative_eV": 0.74, "emission_width_at_300_K_eV": 0.14}}}, "DD-RSH-CAM": {"method": {"name": "DD-RSH-CAM supercell at one k-point, with the atoms relaxed from where r²SCAN+rVV10 left them after a search in PBEsol, and corrected for its size, with r²SCAN+rVV10's changes of energy in a larger supercell of 114 atoms at four k-points", "program": "Our DFT code, after the semilocal runs in VASP 6.6.1, with our own scripts for the search, the relaxations and the size correction", "known_error": "As it's run here, against 31 measured levels of 4d and 5d metals on a site (21 in Si or Ge), this method was 0.17 eV off on average, or 13% of the gap (32% at worst), and mostly too high, where guessing mid-gap is 25% off. Any that it didn't find in the gap (6) count as at its edge. That passed our mark. It gave no value for 2 more. The tests of the method as it's run here weren't blind: the calculation, and our rules for which values count, were refined after results on those cases had been seen, though nothing was fitted to them."}, "values": {"host_band_gap_eV": 1.51, "stable_charges": [1, 0, -1, -2], "transition_levels": [{"charges": "+1/0", "above_valence_band_eV": 0.32, "below_conduction_band_eV": 1.19}, {"charges": "0/-1", "above_valence_band_eV": 0.82, "below_conduction_band_eV": 0.69}, {"charges": "-1/-2", "above_valence_band_eV": 1.1, "below_conduction_band_eV": 0.4}], "capture_of_a_carrier": {"check_of_the_relaxation_energy": {"method": "r²SCAN+rVV10 in VASP, on its own structures, corrected for each cell's size", "in_the_first_supercell_at_one_k_point_eV": 0.06, "in_114_atoms_with_four_k_points_eV": 0.11}, "charge_before": -1, "captures": "hole", "zero_phonon_line_eV": 0.82, "relaxation_energy_eV": 0.06, "mean_phonon_energy_meV": null, "huang_rhys_factor": null, "classical_barrier_to_nonradiative_capture_eV": null, "emission_peak_if_radiative_eV": 0.76, "emission_width_at_300_K_eV": 0.13}}}}, "agreement": "The functionals r²SCAN+rVV10, HSE06 and DD-RSH-CAM agree that this defect can turn positive (a donor level) or negative (an acceptor level), and that it is stable at a charge of +1, 0, −1 and −2. A level counts here however deep it is, and needn't dope the crystal. Of the levels that can be compared, (0/−1) differs most: r²SCAN+rVV10, HSE06 and DD-RSH-CAM put it 57%, 53% and 54% of the way up their gaps, and differ by 4% of the gap. These results aren't independent: the hybrids start from r²SCAN+rVV10's structures and spins, or from each other's, and try no other charge, and r²SCAN+rVV10 takes HSE06's band edges.", "formation_energy_from_the_elements_in_mid_gap": {"about": "The guest comes from its element at 0 K, and any atom that it replaces returns to its own, so no compound limits their chemical potentials. The Fermi level is in the middle of HSE06's gap, and each method has its own lowest charge there. The elements have r²SCAN's structures and magnetic orders in each method, but for weak moments and moves worth under 0.05 eV, and any change that r²SCAN found in a larger supercell is added in each. Unless it's noted otherwise, the r²SCAN and rev-vdW-DF2 values are VASP's, shifted by our DFT code's difference from it on single points in r²SCAN. The HSE06 value comes from the same code and supercells as its levels, with no dispersion forces. The rev-vdW-DF2 value comes from single points in VASP on r²SCAN's structures and spins, at each charge within 0.5 eV of the lowest in r²SCAN. HSE06's and rev-vdW-DF2's formation energies haven't been checked against measurements. HSE06's value rests on elemental W, and a hybrid is poorly suited to a metal with partly filled d bands.", "r²SCAN+rVV10": {"program": "VASP, shifted towards our DFT code", "charge": 0, "energy_eV": 5.43}, "HSE06": {"program": "our DFT code", "charge": 0, "energy_eV": 5.77, "by_charge_with_fermi_level_at_valence_band_top_eV": {"+1": 5.47, "0": 5.77, "−1": 6.57, "−2": 7.68}}, "rev-vdW-DF2": {"program": "VASP, shifted towards our DFT code", "charge": 0, "energy_eV": 5.16}, "agreement": {"on_the_sign": "they agree", "spread_eV": 0.61, "spread_as_percent_of_the_mean_size": 11}}, "explaining_quantities": {"about": "These are for the first supercell, and the charges that came out stable, except those whose energy is only an estimate. Each functional relaxes from the last one's structure, and stops once it's predicted to gain under 8 meV more (16 in r²SCAN, after its first step), so distances may be a few hundredths of an Å off its own minimum, or still the last one's. One k-point can split bonds that should be equal, by as much as 6% for a soft centre in a narrow gap, and so a splitting of that size doesn't show a real distortion. A guest's move off its site may be false too. Orbitals are Kohn–Sham ones at the supercell's one k-point, which misses the band edges, and count from that functional's own valence-band top with no correction for the cell's charge, so they aren't transition levels. The nearest atoms needn't all be bonded.", "host_band_edges_on_r²SCAN+rVV10's_structure_with_the_mean_potentials_aligned": {"r²SCAN+rVV10": {"valence_band_top_eV": 0.0, "conduction_band_bottom_eV": 1.12}, "HSE06": {"valence_band_top_eV": -0.2, "conduction_band_bottom_eV": 1.3}}, "host_static_permittivity_in_r²SCAN_principal_values": [6.3, 14.6, 14.6], "r²SCAN+rVV10": {"moments_and_shares": "within VASP's atomic spheres", "nearest_atoms_of_the_replaced_atom_Å": {"Se": [2.52, 2.52, 2.53, 2.53, 2.53, 2.53]}, "by_charge": {"+1": {"nearest_atoms_Å": {"Se": [2.47, 2.5, 2.51, 2.52, 2.72], "W": [2.96, 2.98]}, "guest_off_its_site_Å": 0.55, "largest_move_of_a_host_atom_Å": 0.28, "the_cell's_moment_μB": 0, "highest_filled_orbital": {"eV": -0.27, "percent_on_the_guest": 1}, "lowest_empty_orbital": {"eV": 0.17, "percent_on_the_guest": 3}}, "0": {"no_atom_moved_in_this_functional": true, "nearest_atoms_Å": {"Se": [2.47, 2.48, 2.51, 2.51, 2.72], "W": [2.93, 2.94]}, "guest_off_its_site_Å": 0.6, "largest_move_of_a_host_atom_Å": 0.28, "the_cell's_moment_μB": 1, "moment_on_the_guest_μB": 0.02, "highest_filled_orbital": {"eV": 0.26, "percent_on_the_guest": 4}, "lowest_empty_orbital": {"eV": 0.58, "percent_on_the_guest": 4}}, "-1": {"is_settled": false, "no_atom_moved_in_this_functional": true, "nearest_atoms_Å": {"Se": [2.47, 2.47, 2.5, 2.5, 2.99, 3.01], "W": [2.88, 2.92]}, "guest_off_its_site_Å": 0.62, "largest_move_of_a_host_atom_Å": 0.19, "the_cell's_moment_μB": 0, "highest_filled_orbital": {"eV": 0.66, "percent_on_the_guest": 4}, "lowest_empty_orbital": {"eV": 0.94, "percent_on_the_guest": 9}}, "-2": {"is_settled": false, "no_atom_moved_in_this_functional": true, "nearest_atoms_Å": {"Se": [2.46, 2.46, 2.49, 2.5, 3.04, 3.06], "W": [2.89, 2.9]}, "guest_off_its_site_Å": 0.65, "largest_move_of_a_host_atom_Å": 0.2, "the_cell's_moment_μB": 1, "moment_on_the_guest_μB": 0.07, "highest_filled_orbital": {"eV": 0.98, "percent_on_the_guest": 2}, "lowest_empty_orbital": {"eV": 1.2, "percent_on_the_guest": 8}}}}, "HSE06": {"moments_and_shares": "Hirshfeld's and Voronoi's, in our DFT code", "nearest_atoms_of_the_replaced_atom_Å": {"Se": [2.52, 2.52, 2.52, 2.52, 2.52, 2.52]}, "by_charge": {"+1": {"nearest_atoms_Å": {"Se": [2.46, 2.48, 2.5, 2.5, 2.73], "W": [2.96, 2.99]}, "guest_off_its_site_Å": 0.55, "largest_move_of_a_host_atom_Å": 0.28, "the_cell's_moment_μB": 0, "highest_filled_orbital": {"eV": -0.31, "percent_on_the_guest": 0}, "lowest_empty_orbital": {"eV": 0.49, "percent_on_the_guest": 3}}, "0": {"nearest_atoms_Å": {"Se": [2.46, 2.47, 2.49, 2.5, 2.73], "W": [2.93, 2.95]}, "guest_off_its_site_Å": 0.59, "largest_move_of_a_host_atom_Å": 0.27, "the_cell's_moment_μB": 1, "moment_on_the_guest_μB": 0.03, "highest_filled_orbital": {"eV": 0.21, "percent_on_the_guest": 3}, "lowest_empty_orbital": {"eV": 0.94, "percent_on_the_guest": 4}}, "-1": {"nearest_atoms_Å": {"Se": [2.46, 2.46, 2.48, 2.48, 2.99, 3.02], "W": [2.89, 2.93]}, "guest_off_its_site_Å": 0.61, "largest_move_of_a_host_atom_Å": 0.18, "the_cell's_moment_μB": 0, "highest_filled_orbital": {"eV": 0.65, "percent_on_the_guest": 3}, "lowest_empty_orbital": {"eV": 1.34, "percent_on_the_guest": 8}}, "-2": {"nearest_atoms_Å": {"Se": [2.45, 2.45, 2.48, 2.48, 3.04], "W": [2.9, 2.91]}, "guest_off_its_site_Å": 0.64, "largest_move_of_a_host_atom_Å": 0.19, "the_cell's_moment_μB": 1, "moment_on_the_guest_μB": 0.09, "highest_filled_orbital": {"eV": 1.05, "percent_on_the_guest": 5}, "lowest_empty_orbital": {"eV": 1.68, "percent_on_the_guest": 7}}}}, "DD-RSH-CAM": {"moments_and_shares": "Hirshfeld's and Voronoi's, in our DFT code", "nearest_atoms_of_the_replaced_atom_Å": {"Se": [2.52, 2.52, 2.52, 2.52, 2.52, 2.52]}, "by_charge": {"+1": {"nearest_atoms_Å": {"Se": [2.46, 2.49, 2.51, 2.51, 2.74], "W": [2.97, 2.99]}, "guest_off_its_site_Å": 0.54, "largest_move_of_a_host_atom_Å": 0.28, "the_cell's_moment_μB": 0, "highest_filled_orbital": {"eV": -0.29, "percent_on_the_guest": 1}, "lowest_empty_orbital": {"eV": 0.53, "percent_on_the_guest": 3}}, "0": {"nearest_atoms_Å": {"Se": [2.47, 2.48, 2.5, 2.51, 2.74], "W": [2.94, 2.96]}, "guest_off_its_site_Å": 0.58, "largest_move_of_a_host_atom_Å": 0.28, "the_cell's_moment_μB": 1, "moment_on_the_guest_μB": 0.03, "highest_filled_orbital": {"eV": 0.22, "percent_on_the_guest": 3}, "lowest_empty_orbital": {"eV": 0.96, "percent_on_the_guest": 7}}, "-1": {"nearest_atoms_Å": {"Se": [2.46, 2.47, 2.49, 2.49, 2.99, 3.02], "W": [2.9, 2.94]}, "guest_off_its_site_Å": 0.6, "largest_move_of_a_host_atom_Å": 0.18, "the_cell's_moment_μB": 0, "highest_filled_orbital": {"eV": 0.65, "percent_on_the_guest": 3}, "lowest_empty_orbital": {"eV": 1.34, "percent_on_the_guest": 7}}, "-2": {"nearest_atoms_Å": {"Se": [2.46, 2.46, 2.49, 2.5, 3.03, 3.06], "W": [2.91, 2.92]}, "guest_off_its_site_Å": 0.63, "largest_move_of_a_host_atom_Å": 0.19, "the_cell's_moment_μB": 1, "moment_on_the_guest_μB": 0.08, "highest_filled_orbital": {"eV": 1.01, "percent_on_the_guest": 2}, "lowest_empty_orbital": {"eV": 1.65, "percent_on_the_guest": 6}}}}}, "structure": {"host": {"relaxed_in": "r²SCAN+rVV10", "relaxed_by": "our DFT code", "cell": {"a": 3.3, "c": 13.151}, "sites": [["W", "2c", "1/3", "2/3", 0.25], ["Se", "4f", "1/3", "2/3", 0.6234]], "starting_structure": "a measured one from the Crystallography Open Database"}, "defect_in_r²SCAN+rVV10": {"supercell_vectors_Å": [[9.9, 0.0, 0.0], [4.95, 8.574, 0.0], [0.0, 0.0, 13.151]], "the_16_nearest_atoms_from_the_guest_by_charge_Å": {"+1": [["Se", -1.87, -0.47, -1.53], ["Se", -1.74, -0.38, 1.75], ["Se", 1.89, -0.53, -1.56], ["Se", 1.76, -0.41, 1.76], ["Se", -0.01, 2.39, -1.3], ["W", -1.76, -2.38, 0.16], ["W", 1.77, -2.39, 0.15], ["Se", -0.04, 2.62, 1.99], ["W", 3.51, 0.48, 0.17], ["W", -3.52, 0.52, 0.17], ["Se", 0.0, -3.28, -1.47], ["Se", 0.0, -3.24, 1.8], ["W", 1.64, 3.46, 0.26], ["W", -1.7, 3.47, 0.31], ["Se", 3.25, 2.44, -1.43], ["Se", -3.27, 2.46, -1.43]], "0": [["Se", -1.89, -0.43, -1.54], ["Se", -1.74, -0.32, 1.74], ["Se", 1.91, -0.47, -1.56], ["Se", 1.77, -0.36, 1.75], ["Se", -0.01, 2.39, -1.3], ["W", -1.76, -2.33, 0.15], ["W", 1.78, -2.34, 0.14], ["Se", -0.03, 2.61, 1.96], ["W", 3.49, 0.57, 0.17], ["Se", 0.01, -3.22, -1.48], ["W", -3.5, 0.6, 0.17], ["Se", 0.01, -3.18, 1.8], ["W", 1.65, 3.49, 0.25], ["W", -1.7, 3.49, 0.27], ["Se", 3.27, 2.5, -1.44], ["Se", -3.29, 2.52, -1.46]], "-1, not settled": [["Se", -1.81, -0.32, 1.64], ["Se", -1.82, -0.33, -1.65], ["Se", 1.84, -0.35, 1.65], ["Se", 1.85, -0.36, -1.64], ["W", -1.75, -2.29, 0.0], ["W", 1.81, -2.29, 0.0], ["Se", -0.02, 2.52, -1.62], ["Se", -0.02, 2.53, 1.64], ["W", -3.46, 0.7, 0.0], ["W", 3.47, 0.67, 0.01], ["Se", 0.03, -3.13, -1.64], ["Se", 0.03, -3.13, 1.65], ["W", 1.69, 3.5, 0.01], ["W", -1.68, 3.55, 0.01], ["Se", -3.3, 2.59, -1.67], ["Se", -3.3, 2.58, 1.68]], "-2, not settled": [["Se", -1.81, -0.29, 1.64], ["Se", -1.82, -0.3, -1.64], ["Se", 1.84, -0.33, 1.65], ["Se", 1.85, -0.33, -1.65], ["W", -1.76, -2.29, 0.01], ["W", 1.79, -2.28, 0.01], ["Se", -0.01, 2.57, -1.61], ["Se", -0.01, 2.58, 1.64], ["Se", 0.01, -3.13, -1.64], ["Se", 0.01, -3.13, 1.65], ["W", 3.5, 0.65, 0.01], ["W", -3.49, 0.69, 0.01], ["W", -1.67, 3.58, 0.01], ["W", 1.64, 3.6, 0.01], ["Se", 3.28, 2.58, -1.63], ["Se", 3.29, 2.57, 1.65]]}}}, "notes": {"on all the methods": ["Charges from +1 to −3 were calculated, in a supercell of 54 atoms whose images lie 9.9 Å apart. There, at one mean-value k-point, away from Γ, VASP relaxed 89 defect structures with PBEsol, and then, with r²SCAN+rVV10, the best at each charge that the defect held. A relaxation stops, often at its first step in the second functional, once it is predicted to gain under 4 meV more in the first or 8 meV in the second (16 after its first step), and that gain is counted. One that runs out of steps may have up to 50 meV left. The size correction (after Kumagai and Oba) uses a static permittivity of 6.4 to 14.6 by axis. That correction takes the crystal as uniform, and served for the search's comparisons of sites, structures and spins in PBEsol and r²SCAN+rVV10, and for relaxation energies. For the formation energies and levels it was then replaced, in each functional and supercell, by a like correction for a Gaussian charge in a stack of dielectric slabs, one for each layer, with 0.7 Å of vacuum between them and the same overall permittivities. That includes a dipole across the nearest gap between layers, whose size was matched to the far atoms' potentials. None of the tests against measurements used the slabs. Of the structures in PBEsol, 60 began from random distortions, at charges of +1, 0, −1, −2 and −3. Where PBEsol left other forms near the best there, the lowest few were relaxed in r²SCAN+rVV10 too. Last, two in PBEsol began from the best structure of a nearby charge. That stage found no clearly lower state that is counted. Since the first supercell's size can decide between close structures, seven more of them, at charges of +1, 0, −1, −2 and −3, were relaxed in r²SCAN+rVV10 in a larger one too. Of those, two gave no usable energy. No clearly lower state came of that.", "Only the nearest neighbours are listed, so longer bonds may be left out.", "Every value leaves out spin–orbit coupling, which in r²SCAN+rVV10 narrows the host's gap by 0.08 eV (7%). It is strong in the 5d shell of Au, so any level or spin that involves that shell is less sure.", "The host was relaxed with its symmetry kept. On a coarser k-mesh that both codes took, VASP's gap with the supercell's PAW files differs from our DFT code's in HSE06 by +0.019 eV (+1.3%), and in DD-RSH-CAM by +0.040 eV (+2.7%).", "DD-RSH-CAM's share of exact exchange comes from the electronic permittivity in r²SCAN, and wasn't made self-consistent. Fitted to the screening in the random-phase approximation on r²SCAN's bands, its inverse range is 1.36 Å⁻¹.", "The search can still miss a lower structure. In 91 settled defects of a random sample, twelve further random starting structures at each charge that they held lowered the least energy at some Fermi level by over 0.1 eV in 11, in r²SCAN's first supercell. The median of those falls was 0.4 eV (17% of the gap), and the largest 1.9 eV. Counting unstable charges too, 27 of 424 states fell by over 0.1 eV. This record's values include no such further random structures.", "To scale any error here, 0.1 eV is 6.7% of this crystal's gap in HSE06. The tests and other runs of ours that the methods' notes cite mostly used earlier builds of the programs."], "on r²SCAN+rVV10": ["Aligned by the mean electrostatic potential, HSE06's valence-band top lies 0.20 eV below r²SCAN+rVV10's, and its conduction-band bottom 0.18 eV above r²SCAN+rVV10's, whose gap is 1.12 eV with the supercell's settings. Unless it is said below, a deep level stays put while those edges move, so its depth changes by that edge's shift.", "With r²SCAN+rVV10, VASP also relaxed the states that are stable or nearly so in a larger supercell, of 114 atoms whose images lie 14.4 Å apart, and corrected them likewise. That changed their energies by +0.44 eV at +1, +0.32 eV at 0, +0.28 eV at −1, +0.11 eV at −2 and −0.01 eV at −3. In that cell they and the perfect crystal were last relaxed with four k-points in place of one, which by itself changed their energies by up to 0.04 eV. The results include those changes, while the structures and the relaxation that follows a capture are the first cell's. Any other charge takes the change of the nearest one that was repeated. Counting from the valence-band top, the first cell alone gave (+1/0) at 0.46 eV; (0/−1) at 0.89 eV; (−1/−2) at 1.31 eV. A still larger cell might move (+1/0), (−1/−2) and the formation energy by up to as much again, either way.", "At a charge of −1, it has 5 Se at 2.47 to 2.99 Å and 2 W at 2.88 to 2.92 Å, where W had 6 Se at 2.53 Å (of which 1 Se is now 3.01 Å away), and lies 0.6 Å off the site. At a charge of −2, with one unpaired electron and 55% of the atoms' spin on two W, it has 4 Se at 2.46 to 2.50 Å and 2 W at 2.89 Å, where W had 6 Se at 2.53 Å (of which 2 Se are now 3.05 Å away), and lies 0.7 Å off the site. At a charge of 0, with one unpaired electron and 78% of the atoms' spin on four W, it has 5 Se at 2.47 to 2.72 Å and 2 W at 2.93 Å, where W had 6 Se at 2.53 Å (of which 1 Se is now 3.26 Å away), and lies 0.6 Å off the site. At a charge of +1, it has 5 Se at 2.47 to 2.72 Å and 2 W at 2.97 Å, where W had 6 Se at 2.53 Å (of which 1 Se is now 3.29 Å away), and lies 0.6 Å off the site.", "At a charge of −1 the defect can capture a hole from the valence-band top, which frees 0.85 eV. The atoms then move, by 4.8 amu^½ Å in mass-weighted distance, and give 0.06 eV to phonons, so the emission peaks at 0.79 eV. They relax too little within the cell for the phonons' energy to be told from noise, but by a classical estimate the band is 0.13 eV wide at half its height at 300 K. As it came, that energy is 16 meV, for a Huang–Rhys factor of 4.0, which is only for information. The two states' parabolas cross 2.5 eV up, which is the classical barrier to capture without light. Any error in HSE06's gap passes into these energies. This isn't the light of a transition within Au's own d or f shells, which wasn't calculated. With so little relaxation the barrier can't be told from noise either. In our tests of an earlier version of this method in GaN, emission peaks were 0.15 to 0.9 eV too low, or 4 to 26% of its gap.", "Each layer's mean position in its plane was held, since in a supercell one defect can make whole layers slide, as it couldn't in a large crystal. Where Au has a partly filled d or f shell, its levels are less sure, since r²SCAN misplaces such a shell. The spin isn't settled, since in the first supercell, with two unpaired electrons the charge of −1 lies only about 0.01 eV higher than with none; and with three unpaired electrons the charge of −2 lies only about 0.13 eV higher than with one.", "These further numbers aren't settled. At a charge of −2 the search for a trapped hole found one that is bound by 1.39 eV, but only 18% of it lies on its leading atom. The distortion that traps the hole costs 0.03 eV, so that its light would peak at 0.08 eV.", "The chemical potentials rest on energies at 0 K in r²SCAN+rVV10, by our DFT code, of the elements, the host and any competing phases, each relaxed within its symmetry and searched for lower magnetic states in small cells. Those phases were picked from lists of known and predicted crystals by earlier calculations and learned potentials' estimates, so one may have been missed. Unmeasured cells that seem to be only the host with a little of the guest weren't counted."], "on HSE06": ["Our DFT code then relaxed the perfect cell and ten of the defect's structures in HSE06, on the same lattice but without dispersion forces. The perfect cell's atoms moved by up to 0.01 Å, which gained 0.03 eV, and the defect's structures were given the same moves beforehand. The valence-band top and the gap of 1.51 eV are HSE06's by our DFT code for the crystal's own cell, whose atoms were relaxed likewise, but on a k-mesh and with its symmetry kept. That widened the gap by 0.01 eV.", "At each structure's end our DFT code searched for a lower electronic state, with the net spin free. The atoms were held in that search, so it can miss a state that is lower only once they have moved. For the states that count it found none more than 0.03 eV lower.", "With r²SCAN+rVV10, VASP also relaxed the states that are stable or nearly so in a larger supercell, of 114 atoms whose images lie 14.4 Å apart, and corrected them likewise. That changed their energies by +0.44 eV at +1, +0.32 eV at 0, +0.28 eV at −1, +0.11 eV at −2 and −0.01 eV at −3. In that cell they and the perfect crystal were last relaxed with four k-points in place of one, which by itself changed their energies by up to 0.04 eV. HSE06 wasn't run in that cell, and its energies at those charges are given the same changes. A still larger cell might move a level by up to as much again, either way. Any other charge takes the change of the nearest one that was repeated.", "As the Fermi level rises through the gap, the defect's charge goes from +1 to 0, then −1, then −2. (+1/0) lies 0.30 eV above the valence-band top and 1.22 eV below the conduction-band bottom. (0/−1) lies 0.80 eV above the valence-band top and 0.71 eV below the conduction-band bottom. (−1/−2) lies 1.10 eV above the valence-band top and 0.41 eV below the conduction-band bottom.", "Counting from the valence-band top, the study from r²SCAN+rVV10's energies, in HSE06's gap of 1.50 eV on r²SCAN's structure, has (+1/0) at 0.35 eV; (0/−1) at 0.85 eV; (−1/−2) at 1.13 eV.", "At a charge of −1, it has 5 Se at 2.46 to 2.99 Å and 2 W at 2.89 to 2.93 Å, where W had 6 Se at 2.52 Å (of which 1 Se is now 3.02 Å away), and lies 0.6 Å off the site. At a charge of 0, with one unpaired electron and 69% of the atoms' spin on four W, it has 5 Se at 2.46 to 2.73 Å and 2 W at 2.94 Å, where W had 6 Se at 2.52 Å (of which 1 Se is now 3.26 Å away), and lies 0.6 Å off the site. At a charge of −2, with one unpaired electron and 44% of the atoms' spin on two W, it has 4 Se at 2.45 to 2.48 Å and 2 W at 2.90 Å, where W had 6 Se at 2.52 Å (of which 2 Se are now 3.05 Å away), and lies 0.6 Å off the site. At a charge of +1, it has 5 Se at 2.46 to 2.73 Å and 2 W at 2.98 Å, where W had 6 Se at 2.52 Å (of which 1 Se is now 3.28 Å away), and lies 0.6 Å off the site.", "The defect's own relaxation in HSE06 gained 0.01 eV at +1, 0.01 eV at 0, 0.01 eV at −1, 0.01 eV at −2 and 0.02 eV at −3.", "At a charge of −1 the defect can capture a hole from the valence-band top, which frees 0.80 eV. The atoms then move, by 4.6 amu^½ Å in mass-weighted distance, and give 0.07 eV to phonons, so the emission peaks at 0.74 eV. They relax too little within the cell for the phonons' energy to be told from noise, but by a classical estimate the band is 0.14 eV wide at half its height at 300 K. As it came, that energy is 15 meV, for a Huang–Rhys factor of 4.5, which is only for information. The two states' parabolas cross 2.0 eV up, which is the classical barrier to capture without light. Any error in HSE06's gap passes into these energies. This isn't the light of a transition within Au's own d or f shells, which wasn't calculated. With so little relaxation the barrier can't be told from noise either. This hybrid's light, as it's calculated here, wasn't checked against measurement.", "Each layer's mean position in its plane was held, since in a supercell one defect can make whole layers slide, as it couldn't in a large crystal. Where Au has a partly filled d or f shell, its levels are less sure, since its starting structures and spins come from semilocal functionals, and a hybrid too can misplace such a shell."], "on DD-RSH-CAM": ["Our DFT code then relaxed the perfect cell and ten of the defect's structures in DD-RSH-CAM, on the same lattice but without dispersion forces. The perfect cell's atoms moved by up to 0.01 Å, which gained 0.02 eV, and the defect's structures were given the same moves beforehand. The valence-band top and the gap of 1.51 eV are DD-RSH-CAM's by our DFT code for the crystal's own cell, whose atoms were relaxed likewise, but on a k-mesh and with its symmetry kept. That widened the gap by 0.01 eV. DD-RSH-CAM's share of exact exchange falls from 100% at short range to 8% at long range, which is the inverse of the crystal's electronic permittivity, and is half way between at 0.4 Å. Where a band edge is made of d levels whose shell isn't full, DD-RSH-CAM's gap can be far too wide: by 1 to 3 eV in the monoxides from MnO to NiO (Liu et al., 2020, J. Phys.: Condens. Matter 32, 015502). In our tests it is 0.7 eV too wide in TiO₂, whose shell is empty, and in LiCoO₂, whose cobalt has no moment, it is 6.5 eV where HSE06 gives 4.2.", "At each structure's end our DFT code searched for a lower electronic state, with the net spin free. The atoms were held in that search, so it can miss a state that is lower only once they have moved. For the states that count it found none more than 0.03 eV lower.", "With r²SCAN+rVV10, VASP also relaxed the states that are stable or nearly so in a larger supercell, of 114 atoms whose images lie 14.4 Å apart, and corrected them likewise. That changed their energies by +0.44 eV at +1, +0.32 eV at 0, +0.28 eV at −1, +0.11 eV at −2 and −0.01 eV at −3. In that cell they and the perfect crystal were last relaxed with four k-points in place of one, which by itself changed their energies by up to 0.04 eV. DD-RSH-CAM wasn't run in that cell, and its energies at those charges are given the same changes. A still larger cell might move a level by up to as much again, either way. Any other charge takes the change of the nearest one that was repeated.", "As the Fermi level rises through the gap, the defect's charge goes from +1 to 0, then −1, then −2. (+1/0) lies 0.32 eV above the valence-band top and 1.19 eV below the conduction-band bottom. (0/−1) lies 0.82 eV above the valence-band top and 0.69 eV below the conduction-band bottom. (−1/−2) lies 1.10 eV above the valence-band top and 0.40 eV below the conduction-band bottom.", "Counting from the valence-band top, the study from r²SCAN+rVV10's energies, in HSE06's gap of 1.5 eV, has (+1/0) at 0.35 eV; (0/−1) at 0.85 eV; (−1/−2) at 1.13 eV. That puts (+1/0) 1.16 eV, (0/−1) 0.65 eV and (−1/−2) 0.37 eV below HSE06's conduction-band bottom.", "At a charge of −1, it has 5 Se at 2.46 to 2.99 Å and 2 W at 2.90 to 2.94 Å, where W had 6 Se at 2.52 Å (of which 1 Se is now 3.02 Å away), and lies 0.6 Å off the site. At a charge of 0, with one unpaired electron and 68% of the atoms' spin on four W, it has 5 Se at 2.47 to 2.74 Å and 2 W at 2.95 Å, where W had 6 Se at 2.52 Å (of which 1 Se is now 3.25 Å away), and lies 0.6 Å off the site. At a charge of −2, with one unpaired electron and 53% of the atoms' spin on three W, it has 4 Se at 2.46 to 2.50 Å and 2 W at 2.91 Å, where W had 6 Se at 2.52 Å (of which 2 Se are now 3.05 Å away), and lies 0.6 Å off the site. At a charge of +1, it has 5 Se at 2.46 to 2.74 Å and 2 W at 2.98 Å, where W had 6 Se at 2.52 Å (of which 1 Se is now 3.27 Å away), and lies 0.5 Å off the site.", "The defect's own relaxation in DD-RSH-CAM gained 0.02 eV at +1, 0.02 eV at 0, 0.01 eV at −1, 0.01 eV at −2 and 0.01 eV at −3.", "At a charge of −1 the defect can capture a hole from the valence-band top, which frees 0.82 eV. The atoms then move, by 4.5 amu^½ Å in mass-weighted distance, and give 0.06 eV to phonons, so the emission peaks at 0.76 eV. They relax too little within the cell for the phonons' energy to be told from noise, but by a classical estimate the band is 0.13 eV wide at half its height at 300 K. As it came, that energy is 16 meV, for a Huang–Rhys factor of 3.4, which is only for information. The two states' parabolas cross 2.6 eV up, which is the classical barrier to capture without light. Any error in DD-RSH-CAM's gap passes into these energies. This isn't the light of a transition within Au's own d or f shells, which wasn't calculated. With so little relaxation the barrier can't be told from noise either. This hybrid's light, as it's calculated here, wasn't checked against measurement.", "Each layer's mean position in its plane was held, since in a supercell one defect can make whole layers slide, as it couldn't in a large crystal. Where Au has a partly filled d or f shell, its levels are less sure, since its starting structures and spins come from semilocal functionals, and a hybrid too can misplace such a shell."]}, "run_times": ["HSE06 single point, with a search for lower states, in our DFT code, 2 runs (54 atoms): 301 to 576 s each on 8 vCPUs (AMD EPYC, Intel Xeon).", "HSE06 relaxation, with a search for lower states, in our DFT code, 11 runs (54 atoms): 198 to 2,696 s each on 8 vCPUs (AMD EPYC, Intel Xeon).", "HSE06 band edges of the host in our DFT code (6 atoms): 7 s on 16 vCPUs (AMD EPYC).", "HSE06 relaxation of the host's own cell in our DFT code (6 atoms): 26 s on 8 vCPUs (Intel Xeon).", "HSE06 band edges of the host in our DFT code (6 atoms): 41 s on 8 vCPUs (Intel Xeon).", "DD-RSH-CAM single point, with a search for lower states, in our DFT code, 2 runs (54 atoms): 548 to 652 s each on 8 vCPUs (AMD EPYC).", "DD-RSH-CAM relaxation, with a search for lower states, in our DFT code, 11 runs (54 atoms): 205 to 2,838 s each on 8 vCPUs (AMD EPYC, Intel Xeon).", "DD-RSH-CAM band edges of the host in our DFT code (6 atoms): 7 s on 16 vCPUs (AMD EPYC).", "DD-RSH-CAM relaxation of the host's own cell in our DFT code (6 atoms): 17 s on 8 vCPUs (Intel Xeon).", "DD-RSH-CAM band edges of the host in our DFT code (6 atoms): 17 s on 8 vCPUs (AMD EPYC).", "HSE06 single point of a reference in our DFT code, 2 runs (1 atoms): 9 to 14 s each on 8 vCPUs (AMD EPYC).", "r²SCAN+rVV10 single point, with a search for lower states, in our DFT code, 5 runs (54 atoms): 114 to 407 s each on 8 vCPUs (AMD EPYC, Intel Xeon).", "r²SCAN+rVV10 single point of a reference in our DFT code, 2 runs (1 atoms): 3 to 4 s each on 8 vCPUs (AMD EPYC).", "G₀W₀ of the host in our DFT code (6 atoms): 12 s on 16 vCPUs (AMD EPYC).", "G₀W₀ of a doped supercell in our DFT code, 2 runs (54 atoms): 63 to 74 s each on 16 vCPUs (AMD EPYC)."]}